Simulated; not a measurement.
{"film": "amorphous In–Ga–Zn oxide (In:Ga:Zn = 1:1:4)", "defect": "one added H", "method": "Plane-wave PAW DFT in VASP 6.6.1, with the potentials In_d, Ga_d_GW, Zn, O and H, at 450 eV, in a periodic amorphous cell of about 72 metal atoms, made self-consistent at the one k-point (¼, ¼, ¼). Each run begins with a rough one in PBEsol, which in a charged cell gives a BRMIX warning, as it starts from neutral atoms. Every run is a single point at a structure that r²SCAN relaxed in our DFT code, in a cell that a learned potential had quenched. A defect's structure is a minimum from a search about one site. It needn't be the lowest there, nor its charge the stable one. The cell has one defect for about 100 O, and a uniform background cancels any charge. Its O are matched to the perfect film's by the least movement, which also names any vacant site, and a distance from the defect is from the nearest of that site and its H. r²SCAN and LAK are meta-GGAs, and HSE06 is a screened hybrid. A shift is a core electron's binding energy, as XPS sees it, less its element's mean in the perfect cell. An initial-state shift has no hole, and is that of the depth of r²SCAN's 1s level, for the metals too. A shift with the hole comes from the cost in total energy of taking an electron from one atom's O 1s, In 3d, Ga 2p or Zn 2p shell and out of the cell, while the valence electrons relax, without spin, and the atoms and the other core electrons are held. That cost less the 1s level's depth is set against its mean over eight O, or two atoms of that metal, drawn at random from the perfect cell, and the difference is added to the initial-state shift. A defect's cell is aligned with the perfect one on the levels of the half of the atoms that lie furthest from the defect. The atoms described are any hydroxyl's O, the nearest metal to any H on metal and, where electrons are trapped, the nearby metal or pair of metals whose spheres gain most s electrons in r²SCAN. Beside an H, those must also match the metals that hold the electrons in our DFT code. If that leaves no O or no metal, the most changed one is added, which is that within 4 Å whose 1s level the defect moves most, up or down. In, Ga and Zn count as bonded to O within 2.65, 2.35 and 2.5 Å, and to H within 2.45, 2.2 and 2.25, and H to O within 1.3.", "film's_making": "The film is modelled by 6 cubic, periodic and stoichiometric cells of 156 atoms, with no surface and no hydrogen of their own. A learned potential cooled each from a melt, at 10 K/ps from 1,900 to 700 K, at no pressure. 2 more of this film's cells were dropped for beginning to crystallise. r²SCAN relaxed the cells to zero pressure, though a cube keeps a shear stress of about 1 GPa, and aged them: it put a vacancy (neutral, and +2) or a proton at each O, or a hydride beside each metal atom, relaxed, undid that and relaxed again, and kept any form that was over 0.04 eV lower with no O–O or metal–metal bond. A wider search can still find lower ones. A sputtered or ALD film isn't made so, and its structure may differ.", "known_errors": "An initial-state shift can have the wrong sign beside a defect: in our first 450 or so defects, r²SCAN's hole added 0.4 to 1.0 eV at a hydroxyl, and took 0.3 to 1.0 eV from a metal with trapped electrons, 0.2 ± 0.1 from a hydride's metal and 0.1 ± 0.2 from an O beside a vacancy. Beside a charged defect that was alone, with no free carriers, the shifts would be roughly 0.2 eV higher for each positive charge and lower for each negative one, which can be 100% of them, and that isn't added. The few drawn atoms leave the zero of the shifts with a hole unsure by about 0.04 eV, or 8% of a shift of 0.5 eV. In five defects' cells, a cutoff of 600 eV or four k-points moved r²SCAN's shifts by at most 0.01 eV, or 2% of their mean size. Between gases, such shifts were within about 5% of those of PySCF with all electrons, though each metal had only two or three gases. No larger cell was tried, and no second code has repeated a film.", "lab_check": "Against hydroxyls' measured O 1s shifts in eight crystalline hydroxides and oxyhydroxides, r²SCAN's were 14% (0.16 eV) off on average, mostly too small, which passes our bar of 25%. LAK's and HSE06's were 12% off. In amorphous InGaZnO₄, ZnGa₂O₄ and ZnAl₂O₄, seven separations of O 1s from a metal's line, less the same in that metal's own oxide, were 92% (0.23 eV) off in r²SCAN, which misses that bar, though the sources themselves scatter by 0.1 to 0.3 eV. The shifts of metal–metal bonds in GaSe and InSe had the right sign and were 33% too small, but are too few for a test. No shift at a vacancy or a hydride was checked.", "series": "XPS shifts: added H atoms in amorphous In–Ga–Zn oxide (In:Ga:Zn = 1:1:4)", "cell": {"name": "cell 3, site 113", "atoms_with_no_defect": "In12 Ga12 Zn48 O84", "side_Å": 12.46, "film's_density_g/cm³": 5.7}, "charge": "−1", "hydrogen_is": "a hydroxyl", "atoms_within_4_Å_of_the_defect_or_described_below,_by_their_numbers_in_this_cell,_xyz_in_Å": "H 156: 0.00 0.00 0.00; O 108: 0.17 0.89 0.38; O 133: -0.80 -1.50 -0.63; Ga 13: -0.55 1.00 2.15; Zn 61: -1.09 2.12 -0.71; Zn 57: -1.42 -1.77 1.23; O 129: -1.22 0.98 -2.29; O 125: -2.05 -0.01 1.93; Ga 17: -1.60 -0.83 -2.20; O 82: 2.76 -0.67 0.77; Ga 18: 0.58 -2.66 -1.19; Zn 41: 2.34 1.03 1.53; O 117: 1.78 -1.58 -2.06; Zn 54: 1.75 -2.06 1.70; O 87: 0.08 -1.84 2.63; Zn 25: 3.05 -0.31 -1.20; O 113: 0.98 0.83 3.08; O 118: -3.00 1.95 -0.14; O 112: 1.26 -3.47 0.33; O 72: 2.19 2.97 1.15; O 78: -1.25 2.60 2.72; In 7: 0.44 4.04 0.38", "about_this_form": ["In r²SCAN this form's highest filled level lies over the conduction edge or within 0.3 eV of it, so in a larger cell the band may take its electrons.", "Its H is bonded as at charge +1, and metals nearby trap the two further electrons. Except in Ga-rich films with no In, such forms nearly always lie over their site's form at +1 in HSE06, even with the Fermi level at the conduction edge."], "atoms": [{"line": "O 1s of atom 108", "is": "a hydroxyl's O", "neighbours_(and_how_many_O_each_metal_has)": "Ga at 1.91 Å (4 O), Zn at 2.06 Å (3 O), Zn at 2.46 Å (5 O); H at 0.983 Å", "from_the_defect_Å": 0.98, "in_the_perfect_film": "Ga at 1.92 Å (4 O), Zn at 1.93 Å (4 O), In at 2.14 Å (5 O), In at 2.29 Å (5 O)", "moved_from_there_Å": 1.96, "initial-state_shift_in_r²SCAN_eV": 0.6, "of_which_the_change_from_the_perfect_film_eV": 0.0, "shift_with_the_hole_eV": {"r²SCAN": 1.12, "LAK": 1.23, "HSE06": 1.13}}, {"line": "In 3d of atom 7", "is": "a metal with a share of the trapped electrons", "neighbours": "O at 2.10, 2.20, 2.30 and 2.40 Å; nearest metal Zn at 2.68 Å", "from_the_defect_Å": 4.08, "in_the_perfect_film": "O at 2.05, 2.10, 2.12, 2.14 and 2.23 Å; nearest metal Zn at 2.95 Å", "moved_from_there_Å": 0.47, "s_electrons_gained_in_r²SCAN": 0.15, "initial-state_shift_in_r²SCAN_eV": -0.07, "of_which_the_change_from_the_perfect_film_eV": -0.06, "shift_with_the_hole_eV": {"r²SCAN": -0.59, "LAK": -0.61, "HSE06": -0.68}}, {"line": "Zn 2p of atom 61", "is": "a metal with a share of the trapped electrons", "neighbours": "O at 1.95, 2.00 and 2.06 Å; nearest metal In at 2.68 Å", "from_the_defect_Å": 2.48, "in_the_perfect_film": "O at 1.89, 1.93, 2.01 and 2.15 Å; nearest metal In at 3.01 Å", "moved_from_there_Å": 0.38, "s_electrons_gained_in_r²SCAN": 0.06, "initial-state_shift_in_r²SCAN_eV": 0.78, "of_which_the_change_from_the_perfect_film_eV": 0.3, "shift_with_the_hole_eV": {"r²SCAN": 0.27, "LAK": 0.24, "HSE06": 0.25}}], "other_atoms_within_4_Å": {"columns": "the atom (and its neighbours), its distance from the defect in Å, its initial-state shift in r²SCAN, and the change in that from the perfect film, in eV", "rows": ["O 133 (Ga2Zn) 1.82 0.45 0.22", "Ga 13 (4 O) 2.44 0.14 -0.13", "Zn 57 (4 O) 2.58 0.25 0.10", "O 129 (Ga2Zn) 2.77 0.43 -0.09", "O 125 (GaZn3) 2.81 0.05 -0.15", "Ga 17 (4 O) 2.84 0.25 0.17", "O 82 (Zn4) 2.94 -0.28 -0.12", "Ga 18 (4 O) 2.97 0.00 0.05", "Zn 41 (5 O, was 4 O) 2.98 -0.26 -0.21", "O 117 (InGaZn) 3.15 -0.18 0.03", "Zn 54 (4 O) 3.19 -0.18 -0.05", "O 87 (Zn4) 3.21 -0.03 -0.05", "Zn 25 (4 O) 3.29 -0.10 0.06", "O 113 (GaZn3) 3.34 -0.23 -0.27", "O 118 (In2Zn2) 3.58 0.02 0.23", "O 112 (GaZn3) 3.70 0.08 -0.18", "O 72 (InZn3) 3.87 -0.31 -0.09", "O 78 (InGaZn, was InGa2Zn) 3.97 0.17 -0.09"]}, "initial-state_shifts_in_r²SCAN_of_the_cell's_83_O_other_than_a_hydroxyl's": {"mean_change_from_the_perfect_film_of_the_11_within_4_Å_eV": -0.05, "greatest_eV": {"here": 0.68, "at_the_same_sites_in_the_perfect_film": 0.78}, "number_over_+0.8_eV": {"here": 0, "at_the_same_sites_in_the_perfect_film": 0}}, "rough_addition_to_the_shifts_beside_the_defect_if_it_were_alone,_with_no_background_or_free_carriers,_as_a_point_charge_in_the_film's_calculated_static_permittivity_eV": -0.22, "mean_seconds_for_one_hole_on_16_vCPUs,_with_the_last_two_starting_from_r²SCAN's_orbitals": {"the start in PBEsol": 199, "r²SCAN": 273, "LAK": 310, "HSE06": 2284}, "run_times": ["r²SCAN ground state, with core levels and field gradients, in VASP, 2 runs (156 to 157 atoms): 456 to 618 s each on 16 vCPUs (AMD EPYC).", "single points with a core hole in r²SCAN, then LAK, then HSE06, in VASP, 3 runs (157 atoms): 2,949 to 3,235 s each on 16 vCPUs (AMD EPYC).", "LAK ground state, with core levels and field gradients, in VASP (157 atoms): 805 s on 16 vCPUs (AMD EPYC).", "HSE06 ground state, with core levels and field gradients, in VASP (157 atoms): 3,042 s on 16 vCPUs (AMD EPYC)."]}